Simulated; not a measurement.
{"property": "binding energies and charge levels of a defect pair", "host": "4H-SiC", "formula": "SiC", "space_group": "P6_3mc", "defect": "O on a site of C next to P on a site of Si", "symbol": "O_C–P_Si", "method": "The defects' values and the gaps are calculated by DFT, and not measured. The main ones are the hybrid HSE06's, with r²SCAN's beside them where those were obtained. The program is the DFT code, a plane-wave PAW code, at 420 eV, with one mean-value k-point in each supercell. In every functional the cell is held at r²SCAN's lattice, and the host's sites and the distances between them are r²SCAN's. At each charge r²SCAN relaxed many starts in the small cell (sites, bonds made or broken, spins and random moves), and the best of those in the main cell. HSE06 then relaxed the best few at the charges that might be stable, with further starts where a carrier might settle on one atom. In the main cell the lowest states' energies add r²SCAN's change from that k-point to a 2×2×2 mesh. Charged cells have Kumagai and Oba's correction (Phys. Rev. B 89, 195205), by our own code, with the static permittivity. Band edges are the perfect crystal's in the same functional, a hybrid's from a coarse mesh plus r²SCAN's change to a fine one, and they aren't shifted to the measured gap. As a check of the size, r²SCAN's lowest structures were relaxed again in the large cell. There is no spin–orbit coupling, dispersion term or vibrational energy. Each run's spin is collinear and fixed. Open shells with no net spin were tried only on dangling bonds in a covalent crystal, or where some moments had turned over by themselves. Holes on separate anions were mostly tried only with parallel spins, so their net spin is undecided.", "known_error": "Against 60 measured levels of pairs, most of them in Si and none a deep one in an oxide, this method's HSE06 missed by 0.09 eV on average and by at most 0.42, so close levels or spins may be in the wrong order, and 14 of the 60 came out metastable or at or beyond a band's edge. Against 18 measured binding energies HSE06 missed by 0.21 eV on average and by at most 0.74, nearly always binding too strongly. Other functionals' values weren't checked against measurements. Levels in wide-gap oxides and nitrides are probably less sure, since they move with the share of exact exchange. The large cell moved about 95% of r²SCAN's levels and bindings by 0.09 eV or less, though it tends to move a layered host's further. Searching 61 defects again, with three times the random moves, found a lower state in HSE06 for 5 of them, by 0.2 to 0.5 eV, and at 7 of 183 stable charges.", "definitions": "The two parts are nearest neighbours of their kinds of site, and an interstitial lies beside its partner or on an atom beside it. A binding energy is the separate parts' energy less the pair's, so it's positive where they attract. At a fixed charge the parts share it in the cheapest way that their counted states allow, which may leave a hole (h⁺) or an electron (e⁻) to the crystal. At a given Fermi level each has its own stable charge, and electrons come and go at that level. A neutral defect is the lowest of its neutral state and its charged ones with their carriers given to the crystal, at the band's edge or self-trapped. Each charge has the lowest sites, shape and spin that were found for it, so a level may join states on unlike sites. Levels are thermodynamic. Stable charges, structures and unlabelled values are HSE06's. A level at or just beyond an edge is of a localised state, and may lie inside the real gap, above all where HSE06's is too narrow. Another functional's values are for the same charges, from its own valence band, and may lie outside its own gap. They're left out where no such state was obtained in it, or its lowest isn't counted. A state isn't counted if a carrier has over 30% of its weight spread on the far half of the atoms, so shallow, hydrogen-like levels are missing, and such a donor or acceptor shows as charged across the gap. Nor is one in which the host breaks down at an extreme charge, by joining its anions with more holes than the parts bring or by further atoms leaving their sites, though most that have a milder charge's shape do count, as do most pairs with v_O at +2. Such states weren't searched in full. A state's energy is its cell's less the perfect cell's, with its electrons exchanged at the valence band's top and no reservoir for its atoms. Its nearest atoms are in Å from its middle. An atom's moment is the spin in its share of the cell, which can be a neighbour's dangling bond's. A small v is a vacancy.", "notes_with_values_in_HSE06_unless_they_name_another_method": [], "band_gap_eV": {"HSE06": 3.14, "r2SCAN": 2.6}, "binding_energies": {"at_fixed_charge": [{"reaction": "O_C(+2) + P_Si(+1) → O_C–P_Si(+3)", "binding_eV": {"HSE06": -1.71, "r2SCAN": -1.57, "r2SCAN_in_the_large_cell": -1.55}}, {"reaction": "O_C(+1) + P_Si(+1) → O_C–P_Si(+2)", "binding_eV": {"HSE06": 0.17, "r2SCAN": 0.22, "r2SCAN_in_the_large_cell": 0.23}}, {"reaction": "O_C(0) + P_Si(+1) → O_C–P_Si(+1)", "binding_eV": {"HSE06": 1.57, "r2SCAN": 1.57, "r2SCAN_in_the_large_cell": 1.56}}], "by_fermi_level_in_HSE06": [{"fermi_level": "the valence band's top", "reaction": "O_C(+2) + P_Si(+1) → O_C–P_Si(+3)", "binding_eV": {"HSE06": -1.71}}, {"fermi_level": "mid-gap", "reaction": "O_C(+2) + P_Si(+1) + 2 e⁻ → O_C–P_Si(+1)", "binding_eV": {"HSE06": 0.26}}, {"fermi_level": "the conduction band's bottom", "reaction": "O_C(0) + P_Si(+1) → O_C–P_Si(+1)", "binding_eV": {"HSE06": 1.57}}], "between_neutral_defects_in_HSE06": {"binding_eV": {"HSE06": 1.57}, "with_their_carriers_in_the_crystal": ["O_C–P_Si(+1)", "P_Si(+1)"]}, "further_apart_in_r2SCAN": {"charge": 3, "about": "Some pairings beyond nearest neighbours, on the nearest pair's kinds of site, each relaxed once at its spin, with no search. A negative energy means that it's bound more strongly.", "pairings": [{"sites_apart_Å": 3.61, "energy_above_the_nearest_pair_eV": {"r2SCAN": -0.84}}]}}, "stable_charges_in_HSE06": [3, 2, 1], "charge_transition_levels": [{"transition": "(+3/+2)", "above_valence_band_eV": {"HSE06": 0.24, "r2SCAN": -0.11, "r2SCAN_in_the_large_cell": -0.1}, "below_conduction_band_in_HSE06_eV": 2.9}, {"transition": "(+2/+1)", "above_valence_band_eV": {"HSE06": 0.94, "r2SCAN": 0.63, "r2SCAN_in_the_large_cell": 0.63}, "below_conduction_band_in_HSE06_eV": 2.21}], "parts_alone": {"O_C": {"stable_charges_in_HSE06": [2, 1, 0], "charge_transition_levels": [{"transition": "(+2/+1)", "above_valence_band_eV": {"HSE06": 2.12, "r2SCAN": 1.69, "r2SCAN_in_the_large_cell": 1.68}, "below_conduction_band_in_HSE06_eV": 1.02}, {"transition": "(+1/0)", "above_valence_band_eV": {"HSE06": 2.33, "r2SCAN": 1.97, "r2SCAN_in_the_large_cell": 1.96}, "below_conduction_band_in_HSE06_eV": 0.81}]}, "P_Si": {"stable_charges_in_HSE06": [1], "charge_transition_levels": []}}, "states": [{"method": "HSE06, with r²SCAN's change to the finer mesh in its energy", "charge": 3, "stable_for_fermi_levels_eV": [0.0, 0.24], "net_spin_μB": 0, "structure": "One P lies 0.38 Å from a 4-fold site of Si, with 3 C at 1.73 Å. One O lies on a 4-fold site of C, with 3 Si at 1.88 to 1.89 Å. Those two atoms are 2.51 Å apart.", "energy_eV": {"HSE06": -436.736}, "of_which_Kumagai_Oba_correction_eV": 1.491, "nearest_atoms": ["P 1.02 -0.59 0.42", "O -1.02 0.59 -0.42", "C 2.21 0.43 -0.31", "C 0.72 -2.13 -0.31", "C 0.73 -0.42 2.11", "Si -0.86 2.33 0.29", "Si -2.45 -0.42 0.29", "Si -0.87 0.50 -2.30"], "next_state_found": {"method": "HSE06, with r²SCAN's change to the finer mesh in its energy", "higher_by_eV": {"HSE06": 0.13}, "net_spin_μB": 0, "structure": "One P lies 0.41 Å from a 4-fold site of Si, with 3 C at 1.73 Å. One O lies on a 4-fold site of C, with 3 Si at 1.89 to 1.90 Å. Those two atoms are 2.50 Å apart."}}, {"method": "HSE06, with r²SCAN's change to the finer mesh in its energy", "charge": 2, "stable_for_fermi_levels_eV": [0.24, 0.94], "net_spin_μB": 1, "structure": "One P lies 0.30 Å from a 4-fold site of Si, with 3 C at 1.78 Å. One O lies 0.44 Å from a 4-fold site of C, with 3 Si at 1.84 Å. Those two atoms are 2.62 Å apart. Its largest moments, in μB, are 0.50 on P.", "energy_eV": {"HSE06": -436.494}, "of_which_Kumagai_Oba_correction_eV": 0.675, "nearest_atoms": ["P 1.07 -0.61 0.45", "O -1.07 0.61 -0.45", "C 0.87 -2.24 -0.25", "C 0.88 -0.51 2.22", "C 2.39 0.37 -0.25", "Si -0.78 0.45 -2.25", "Si -0.77 2.26 0.32", "Si -2.35 -0.46 0.32"], "next_state_found": {"method": "HSE06, with r²SCAN's change to the finer mesh in its energy", "higher_by_eV": {"HSE06": 0.06}, "net_spin_μB": 1, "structure": "One O lies 0.40 Å from a 4-fold site of C, with 3 Si at 1.85 Å. One P lies 0.31 Å from a 4-fold site of Si, with 3 C at 1.78 to 1.79 Å. Those two atoms are 2.60 Å apart. Its largest moments, in μB, are 0.50 on P and 0.10 on O."}}, {"method": "HSE06, with r²SCAN's change to the finer mesh in its energy", "charge": 1, "stable_for_fermi_levels_eV": [0.94, 3.14], "net_spin_μB": 0, "structure": "One P lies on a 4-fold site of Si, with 3 C at 1.83 to 1.85 Å. One O lies 0.67 Å from a 4-fold site of C, with 3 Si at 1.78 to 1.81 Å. Those two atoms are 2.67 Å apart.", "energy_eV": {"HSE06": -435.559}, "of_which_Kumagai_Oba_correction_eV": 0.17, "nearest_atoms": ["P 1.08 -0.62 0.48", "O -1.08 0.62 -0.48", "Si -0.64 0.37 -2.19", "Si -2.18 -0.54 0.37", "Si -0.62 2.15 0.37", "C 1.07 -0.62 2.32", "C 2.57 0.26 -0.18", "C 1.05 -2.35 -0.18", "C -2.13 3.02 -0.22"], "next_state_found": {"method": "HSE06, with r²SCAN's change to the finer mesh in its energy", "higher_by_eV": {"HSE06": 0.12}, "net_spin_μB": 0, "structure": "One P lies on a 4-fold site of Si, with 3 C at 1.84 to 1.85 Å. One O lies 0.61 Å from a 4-fold site of C, with 3 Si at 1.80 to 1.81 Å. Those two atoms are 2.65 Å apart."}}, {"method": "HSE06", "charge": 0, "stable_for_fermi_levels_eV": null, "net_spin_μB": 1, "structure": "One O lies 0.36 Å from a 4-fold site of C, with 2 Si at 1.71 Å. One P lies 0.74 Å from a 4-fold site of Si, with 3 C at 1.80 Å and 3 Si at 2.51 to 2.52 Å. Those two atoms are 2.91 Å apart. Its largest moments, in μB, are 0.33 on Si.", "energy_eV": {"HSE06": -431.779}, "of_which_Kumagai_Oba_correction_eV": 0}, {"method": "HSE06, with r²SCAN's change to the finer mesh in its energy", "charge": -1, "stable_for_fermi_levels_eV": null, "net_spin_μB": 0, "structure": "One O lies 0.69 Å from a 4-fold site of C, with 2 Si at 1.66 Å. One P lies on a 4-fold site of Si, with 3 C at 1.85 Å. Those two atoms are 2.65 Å apart. Of the host's other atoms, these have drawn together: Si–Si from 3.08 to 2.54 Å, Si–Si from 3.08 to 2.55 Å and Si–Si from 3.08 to 2.55 Å.", "energy_eV": {"HSE06": -429.115}, "of_which_Kumagai_Oba_correction_eV": 0.133}], "search": {"charges_tried": [-3, -2, -1, 0, 1, 2, 3, 4, 5], "r2SCAN_relaxations_in_the_small_cell": 535, "r2SCAN_relaxations_in_the_main_cell": 39, "HSE06_relaxations": 21}, "host_crystal": {"lattice": "relaxed in r²SCAN", "primitive_cell_Å": ["3.0775 0.0000 0.0000", "-1.5388 2.6652 0.0000", "0.0000 0.0000 10.0765"], "atoms_Å": ["Si 0.0000 0.0000 10.0762", "Si 0.0000 0.0000 5.0380", "Si 0.0000 1.7768 2.5194", "Si 1.5388 0.8884 7.5577", "C 0.0000 0.0000 1.8885", "C 0.0000 0.0000 6.9268", "C 0.0000 1.7768 4.4143", "C 1.5388 0.8884 9.4526"], "static_permittivity_in_r2SCAN_xx_yy_zz": [9.7, 9.7, 10.4], "supercells": {"small": {"atoms": 96, "nearest_image_Å": 10.7}, "main": {"atoms": 160, "nearest_image_Å": 12.3, "matrix": [[0, 4, 0], [2, -1, -1], [-5, -2, 0]], "k_point": [0.188, 0.145, 0.25]}, "large": {"atoms": 320, "nearest_image_Å": 15.9}}}, "run_times": ["search of many r²SCAN relaxations, four at a time, in the small cell, 13 runs (96 atoms): 518 to 1,421 s each on 16 vCPUs (AMD EPYC, Intel Xeon).", "r²SCAN relaxation, in the main cell, 41 runs: 28 to 114 s each on 8 vCPUs (AMD EPYC, Intel Xeon).", "HSE06 band edges, in the primitive cell (8 atoms): 8 s on 32 vCPUs (AMD EPYC).", "r²SCAN band edges, in the primitive cell, 2 runs (8 atoms): 6 to 10 s each on 32 vCPUs (AMD EPYC).", "HSE06 relaxation, in the main cell, 22 runs: 5 to 11 s each on one H100.", "r²SCAN single point, in the main cell on 2×2×2 k-points, 32 runs: 25 to 259 s each on 16 vCPUs (AMD EPYC, Intel Xeon).", "r²SCAN single point, in the main cell, 14 runs: 21 to 64 s each on 8 vCPUs (AMD EPYC, Intel Xeon).", "r²SCAN relaxation, in the large cell: 31 s on 32 vCPUs (AMD EPYC).", "r²SCAN relaxation, in the large cell, 5 runs: 5 to 6 s each on one H100."]}